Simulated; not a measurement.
{"formula": "KZn2(BO3)Cl2", "space_group": "R32", "property": "point defect", "of": {"defect": "Cr on Zn's site"}, "method": {"name": "r²SCAN supercell at one k-point, searched from several starting structures in PBEsol, corrected for its size, and set against HSE06's band edges", "program": "VASP 6.6.1, with our DFT code for the band edges and the permittivity, and pydefect 0.10.1 for the correction", "known_error": "Twenty-nine levels of Ti to Cu, nearly all in tetrahedral semiconductors, were 0.2 eV from measured ones on average, but both in gaps of over 3.5 eV were 0.8 too high; formation energies were 0.5 eV off for Schottky and Frenkel pairs, nearly all in halides, and a like calculation of neutral oxygen vacancies was 0.8 eV off."}, "notes": ["Charges from +4 to −2 were calculated, in a supercell of 54 atoms whose images lie 9.9 Å apart. There, at one mean-value k-point, away from Γ, VASP relaxed 38 defect structures with PBEsol, and then, with r²SCAN, the best at each charge that the defect held. A relaxation stops, often at its first step in the second functional, once it is predicted to gain under 4 meV more in the first or 8 meV in the second, and that gain is counted. One that runs out of steps may have up to 50 meV left. The size correction (after Kumagai and Oba) uses a static permittivity of 4.6 to 5.6 by axis.", "Only the nearest neighbours are listed, so longer bonds may be left out.", "The remaining notes are on the crystal's structure and ground state.", "The gap in r²SCAN is typically 20 to 30% too narrow, by our tests."], "caution": "Some of these results are doubtful; see the notes after them.", "structure": {"cell": {"a": 4.948, "c": 26.383}, "sites": [["K", "3a", 0, 0, 0], ["Zn", "6c", 0, 0, 0.1944], ["B", "3b", 0, 0, 0.5], ["O", "9e", 0.2774, 0, 0.5], ["Cl", "6c", 0, 0, 0.2798]], "relaxed_in": "r²SCAN", "starting_structure": "a calculated one from the Materials Project"}, "values": {"stable_charges": null, "transition_levels": null, "formation_energy_with_fermi_level_at_valence_band_top_eV": null, "formation_energy_with_fermi_level_in_mid_gap_eV": null}, "ground_state": {"method": "r²SCAN", "program": "our DFT code", "energy_above_hull_meV_per_atom": 0, "magnetic_order": "none"}, "notes_on_the_results": {"notes": ["The band edges are HSE06's, by our DFT code, 5.6 eV apart. Aligned by the mean electrostatic potential, HSE06's valence-band top lies 0.91 eV below r²SCAN's, and its conduction-band bottom 0.34 eV above r²SCAN's, whose gap is 4.34 eV with the supercell's settings. Unless it is said below, a deep level stays put while those edges move, so its depth changes by that edge's shift.", "The defect's levels aren't settled, since at a charge of +4 a run didn't finish or didn't settle.", "The study goes on without counting those runs of the defect, so none of the numbers below is settled. That leaves no calculated state at a charge of +4, though one there may be stable. It may lie far lower, so any formation energy below may be far too high, and any charge beyond those that were calculated is a guess. As the Fermi level rises through the gap, the defect's charge goes from +2 to +1, then 0, then −1. (+2/+1) lies 0.95 eV above the valence-band top and 4.63 eV below the conduction-band bottom. (+1/0) lies 3.06 eV above the valence-band top and 2.53 eV below the conduction-band bottom. (0/−1) lies 4.96 eV above the valence-band top and 0.62 eV below the conduction-band bottom.", "At a charge of +2, with two unpaired electrons and 97% of the atoms' spin on one Cr, it has 3 O at 1.79 Å and 1 Cl at 2.14 Å, where Zn had 3 O at 1.95 Å and 1 Cl at 2.25 Å. At a charge of +1, with three unpaired electrons and 97% of the atoms' spin on one Cr, it has 3 O at 1.89 Å and 1 Cl at 2.27 Å, where Zn had 3 O at 1.95 Å and 1 Cl at 2.25 Å. At a charge of 0, with four unpaired electrons and 98% of the atoms' spin on one Cr, it has 3 O at 2.00 to 2.03 Å and 1 Cl at 2.33 Å, where Zn had 3 O at 1.95 Å and 1 Cl at 2.25 Å. At a charge of −1, with five unpaired electrons and 96% of the atoms' spin on one Cr, it has 3 O at 2.05 to 2.25 Å and 1 Cl at 2.40 Å, where Zn had 3 O at 1.95 Å and 1 Cl at 2.25 Å, and lies 0.5 Å off the site.", "Formation energy, not settled: 1.71 eV with the Fermi level in mid-gap (−2.04 eV at the valence-band top and 1.35 eV at the conduction-band bottom), under the conditions of growth that favour the defect most, with chemical potentials, counted from the elements at 0 K, of −1.21 eV for Cr and 0.00 eV for Zn, in equilibrium with elemental Zn, solid Zn₄B₆O₁₃ from the Materials Project, solid K₂ZnCl₄ and solid ZnCr₂O₄ from the Materials Project. Where the energy is below zero, the defect would form until it had moved the Fermi level.", "At a charge of 0 the defect can capture a hole from the valence-band top, which frees 3.06 eV. Its luminescence isn't settled, since its levels aren't, so these numbers are only for information. The atoms then move, by 5.2 amu^½ Å in mass-weighted distance, and give 1.24 eV to phonons, so the emission peaks at 1.82 eV. Of that relaxation, 0.40 eV is the correction for the cell's size, mostly for the ions' polarisation beyond it. The motion and its forces are only those within the cell. By the forces that set off that motion, the phonons' mean energy is 74 meV, and so the Huang–Rhys factor is 17. That makes the band 0.72 eV wide at half its height in the cold, and 0.76 eV at 300 K. The two states' parabolas cross 0.66 eV up, which is the classical barrier to capture without light. Any error in HSE06's gap passes into these energies.", "At a charge of +4 at least one starting structure didn't settle, or rearranged the whole cell, and is left out. Where Cr has a partly filled d or f shell, its levels are less sure, since r²SCAN misplaces such a shell."]}, "run_times": {"this_property": ["Our DFT code, r²SCAN single point (9 atoms, 50 k-points): 5 s on 4 vCPUs (AMD EPYC).", "Our DFT code, HSE06 single point with band energies (9 atoms, 32 k-points, bands at 1 k-point): 23 s on 16 vCPUs (AMD EPYC).", "Our DFT code, r²SCAN single point with band energies (9 atoms, 108 k-points, bands at 4 k-points): 5 s on 4 vCPUs (AMD EPYC).", "Our DFT code, r²SCAN DFPT Γ-point phonons, permittivity and Born charges with their ground state (9 atoms, 50 k-points, further k-points of its own for the field's response): 16 s on 16 vCPUs (AMD EPYC).", "pydefect, finite-size charge corrections, 35 runs: 2 to 4 s each on 4 vCPUs, summing to 78 s.", "Its runs, timed or not, include those on the perfect crystal, and any on an element, but not those behind its hull of competing phases."]}}